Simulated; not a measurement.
{"formula": "Sc5Mg4Pt4", "space_group": "I4/m", "property": "Bader charges", "method": {"name": "r²SCAN, with Bader's analysis of the density", "program": "our DFT code", "known_error": "In our tests on over 100 crystals, our DFT code's and VASP's mean charges of an element differed by 0.01 e in the median, and by about 0.3 e at most, in perchlorates, where our DFT code's match a calculation with all the electrons."}, "notes": ["Sites are numbered by element in the order of the structure's list, and are given only where an element's atoms differ by 0.05 e or more.", "A Bader charge is not an oxidation state: in a salt it's usually smaller, and in an alloy it also counts how the atoms share the space.", "Our own script averages the atoms' charges, and gives any maximum of the density on a bond between two like atoms of a non-metal or metalloid to those atoms.", "Electrons between the atoms, as in an electride, count as an atom's unless the density has a maximum there.", "The values leave out spin–orbit coupling."], "values": {"mean_charges_e": {"Sc": 1.47, "Mg": 1.43, "Pt": -3.27}, "charges_of_unlike_sites_e": {"Sc1": 1.21, "Sc2": 1.54}, "mean_basin_volumes_Å3": {"Sc": 12.8, "Mg": 7.2, "Pt": 39.9}}, "structure": {"cell": {"a": 10.644, "c": 4.448}, "sites": [["Sc", "2a", 0, 0, 0], ["Sc", "8h", 0.303, 0.3751, 0], ["Mg", "8h", 0.1072, 0.5964, 0], ["Pt", "8h", 0.083, 0.2397, 0]], "relaxed_in": "r²SCAN", "starting_structure": "a calculated one from the Alexandria database"}, "ground_state": {"method": "r²SCAN", "program": "our DFT code", "energy_above_hull_meV_per_atom": 20, "magnetic_order": "none"}, "run_times": {"this_property": ["Our DFT code, r²SCAN single point with Bader charges (13 atoms, 375 k-points): 12 s on 16 vCPUs (AMD EPYC)."]}}